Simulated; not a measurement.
{"formula": "HgHfF6", "space_group": "R-3", "property": "spin–orbit splittings at the band edges", "method": {"name": "r²SCAN with spin–orbit coupling", "program": "dft", "known_error": "In our tests on 11 semiconductors with no atom heavier than tellurium, r²SCAN's split-off energies were typically 5% under the measured ones (in Carrier and Wei, arXiv:cond-mat/0403409), while its gaps are usually too narrow, and its spin splittings have had only one test against measurement (Sakano et al., arXiv:1205.3005)."}, "notes": ["The bands, and so the gap, were made self-consistent with spin–orbit coupling, with no atom moved.", "The crystal has an inversion, which with time reversal keeps every level twofold, so no band's spins are split.", "Coordinates of k are in the reciprocal axes of the conventional cell.", "The remaining notes are on the crystal's structure and ground state.", "The gap of a halide in r²SCAN is typically 25 to 35% too narrow, by our tests.", "With spin–orbit coupling a gap in r²SCAN is usually too narrow, so it needn't be nearer the real one than the gap without."], "values": {"r²SCAN_gap_without_the_coupling_eV": 4.22, "r²SCAN_gap_with_the_coupling_eV": 4.08, "valence_top_at": "zone-boundary point k = (0.5, 0, 0.5)", "conduction_bottom_at": "Γ", "valence_spin_splitting_meV": 0, "valence_spin_splitting_coefficient_α_eV_Å": 0, "conduction_spin_splitting_meV": 0, "conduction_spin_splitting_coefficient_α_eV_Å": 0}, "structure": {"cell": {"a": 5.397, "c": 15.476}, "sites": [["Hg", "3a", 0, 0, 0], ["Hf", "3b", 0, 0, 0.5], ["F", "18f", 0.0224, 0.376, 0.2424]], "relaxed_in": "r²SCAN", "starting_structure": "a calculated one, made by putting other elements into a structure from the Materials Project or the Crystallography Open Database and relaxing it with the learned potential PET-OMat"}, "ground_state": {"method": "r²SCAN", "program": "dft", "energy_above_hull_meV_per_atom": 44, "magnetic_order": "none"}, "notes_on_the_results": {"notes": ["Without the coupling, neither edge is a threefold level that lies clear of the other bands, so no split-off energy is given."]}, "run_times": {"this_property": ["r²SCAN+SOC single point with band energies (8 atoms, 81 k-points, with a search for the band edges over many further k-points): 5 s on 16 vCPUs (AMD EPYC)."]}}